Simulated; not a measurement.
{"title": "Dissociative adsorption, on bare cubic TaN(100), distorted: AlMe₂(OiPr) monomer dissociates at its bond to Me", "sort": "dissociative adsorption", "process": "Steps of this sort occur in chemical vapour and atomic layer deposition. These molecules and this surface are one of many combinations that were calculated for comparison, and need not be a working process.", "equation": "AlMe₂(OiPr) → AlMe(OiPr)* + Me*", "notation": "A star marks what is bound to the surface. Me is methyl and OiPr is isopropoxo. AlMe₂(OiPr) arrives as a monomer. Such compounds can form dimers or chains, and the energies leave out what it takes to part those.", "surface": "bare cubic TaN(100), distorted", "molecules": ["AlMe₂(OiPr), isopropoxodimethylaluminium (DMAI)"], "series": [{"series": "on several surfaces: AlMe₂(OiPr) monomer dissociates at its bond to Me", "what_changes": "the surface", "here": "bare cubic TaN(100), distorted"}, {"series": "on bare cubic TaN(100), distorted: a precursor of Al dissociates at its bond to Me", "what_changes": "the rest of the precursor", "here": "AlMe₂(OiPr) monomer"}], "method": {"slab": "The slab was cut from the bulk crystal, with 3 atomic layers. The lowest is held at the bulk's places. The best arrangements from annealing with the learned potential PET-MAD-S were at most 0.01 eV lower in DFT. The cell has r²SCAN+rVV10's own lattice constants. Real cubic TaN has vacancies. This perfect, thin slab distorts, which lifts one top N in four and lowers the energy by about 0.17 eV for each top Ta. That pattern is this cell's, not a measured one, and an adsorbate can change it. For this record DFT relaxed all but the 32 held atoms of the slab's 96 (Ta₄₈N₄₈), in a periodic cell of 12.41 by 12.41 Å at 90° (1.54 nm²) that is 22.5 Å high.", "dft": "Plane-wave PAW DFT in our DFT code, with a cutoff of 540 eV (around which the plane waves fade out), a 3×3 mesh of k-points centred on Γ, Gaussian smearing of 0.2 eV and a dipole correction. Each gas is one molecule in a box, at the same cutoff. Structures were converged on r²SCAN+rVV10's own forces, to 0.03 eV/Å unless a doubt says otherwise, by our optimiser, in which a learned potential only chooses the next point. Each energy is then a single point with a search for lower electronic states, magnetic ones included. The values in rev-vdW-DF2 and RPBE are such single points on r²SCAN+rVV10's structures, and not those methods' own minima or saddles. RPBE has no dispersion term, so can put a state that dispersion binds, as it does a large adsorbed molecule, far too high.", "search": "Paths were searched with the potential PET-MAD (PET-MAD-S 1.6, learned from r²SCAN without spin), with D3(BJ) added. From 16 choices of reacting atoms it relaxed 224 poses with the bonds half made, tried to climb from 32 of them to saddles, and drove the bonds from 20 other starts, and found 28 paths, repeats included. The choices were of these sorts: with the molecule's Al brought to an N atom bonded to five Ta, and its C to a Ta atom bonded to five N; over one Ta atom; with the molecule's Al brought to a Ta atom bonded to five N, and its C to a Ta atom bonded to five N. A second learned potential made 192 further searches for saddles and relaxed 200 poses of the adsorbed gas. 5 of the lowest paths were then tried in DFT. A path, or another reaction altogether, may exist.", "warnings": "The optimiser's points go through the program's interface for dynamics, which can warn of a trajectory's energy whenever the search jumps to an unrelated structure. A real change of electronic state at a given structure shows against its single point, and is then listed as a doubt."}, "known_errors": ["This sort of step missed our check against measurements. Against 10 barriers from the gas to the dissociation of H₂, CH₄ and NH₃ on elemental metals, derived from experiments, r²SCAN+rVV10 was off by 0.34 eV on average (55% of their mean size), and too low in 9. Of 24 differences over 0.3 eV between those cases, r²SCAN+rVV10 had the right sign in 24, and was off by 0.26 eV (35%) on average. Most of the references are for a rigid face, where ours relaxes. That of H₂ on Ru is on the way in from the gas, where ours is a later saddle. No precursor was checked.", "In 97 random steps of this kind, searched with one potential, a second search with twice the tries found a path more than 0.1 eV lower, or one with no barrier, in 16, where barriers averaged 0.9 eV. Three slower ones hadn't ended, and neither search can find a mechanism that wasn't among its routes.", "On our structures, mostly of non-metals, VASP's single points repeated 133 of r²SCAN+rVV10's barriers to 0.008 eV on average (1% of their mean size), and 159 reaction energies to 0.012 eV (1%). A finer k-mesh moved such values by under 0.01 eV on average (under 1%), and by 0.17 eV at most.", "This face's energies depend on the slab's thickness. Molecules and reactions weren't tested so. ", "Energies are electronic ones, extrapolated to no smearing, with no zero-point, thermal or entropy terms and no spin–orbit coupling. They hold for this slab and coverage, and the slab's size wasn't varied for this case."], "doubts": ["Some of these results are doubtful; see the notes after them."], "reacting_bonds": {"where_the_product's_search_began": "with the molecule's Al brought to a Ta atom bonded to five N, and its C to a Ta atom bonded to five N", "bonds_to_break": ["Al97–C102"], "pairs_that_the_search_drew_together": ["Al97–Ta74", "C102–Ta73"]}, "outcome": "No path for this step was found, so the barrier is unknown. One search ended thus: “The search hadn't ended after 79 DFT calculations.” The surface after the step is the product that the potential put first, relaxed by DFT. The lowest product found is another.", "values": [{"quantity": "barrier", "definition": "No path was found.", "eV": null}, {"quantity": "adsorption energy", "definition": "The energy of the adsorbed complex less that of the reactants apart. It's negative where the gas binds, before it reacts. Only places near the reacting sites were searched.", "eV": {"r²SCAN+rVV10": -3.35, "rev-vdW-DF2": -2.85, "RPBE": -1.21}, "agreement": "The slab's 2 methods with dispersion agree on the sign, and span 0.50 eV, or 15% of r²SCAN+rVV10's value. RPBE, without dispersion, has the same sign as r²SCAN+rVV10."}, {"quantity": "reaction energy", "definition": "The energy of the surface after the step less that of the reactants apart. It's negative where the step releases energy.", "eV": {"r²SCAN+rVV10": -2.84, "rev-vdW-DF2": -2.25, "RPBE": -0.48}, "agreement": "The slab's 2 methods with dispersion agree on the sign, and span 0.59 eV, or 21% of r²SCAN+rVV10's value. RPBE, without dispersion, has the same sign as r²SCAN+rVV10."}, {"quantity": "reaction energy to the lowest product found", "definition": "The same equation's energy, to the lowest product of a separate search over sites and conformers, which a learned potential proposed and DFT relaxed. No path to that product was calculated. This case's series take this value. Its route or site, before it relaxed: with the molecule's Al brought to a Ta atom bonded to five N, and its C to a Ta atom bonded to five N. In it Ta74 is bonded to N86, N58, N85, N90 and N89; Ta79 is bonded to C102, N94, N95, N91, N90 and N63; Al97 is bonded to O109, C98 and N89; C102 is bonded to H104, H105, H103 and Ta79.", "eV": {"r²SCAN+rVV10": -3.04, "rev-vdW-DF2": -2.58, "RPBE": -0.95}, "agreement": "The slab's 2 methods with dispersion agree on the sign, and span 0.46 eV, or 15% of r²SCAN+rVV10's value. RPBE, without dispersion, has the same sign as r²SCAN+rVV10."}], "notes": ["rev-vdW-DF2's values are less sure, since the program warned of the adsorbed complex and the surface after the step (density in vacuum).", "In rev-vdW-DF2 the atoms' moments differ much from r²SCAN+rVV10's in the surface before the step, the adsorbed complex and the surface after the step.", "RPBE's values are less sure, since the program warned of the adsorbed complex and the surface after the step (density in vacuum).", "In RPBE the atoms' moments differ much from r²SCAN+rVV10's in the surface before the step, the adsorbed complex and the surface after the step."], "states": {"about": "All of these are r²SCAN+rVV10's, unless a key names another method. An atom's number is its place in the cell, and a bonded neighbour is any atom within about 1.3 times the sum of the covalent radii, which at a saddle can be a mere contact. Energies count from the surface before the step, with any arriving gas far away. Atoms' moments are Hirshfeld's. Where a molecule has no bound empty level, its LUMO is a state of its box. A d band's centre is taken from 10 eV below the Fermi level to 5 eV above. The dipole is the whole cell's, and is positive where its positive end is on top.", "in_order": [{"state": "the surface before the step", "is": "a minimum", "bonded_neighbours_Å": {"Ta73": "N57 2.12, N92 2.15, N89 2.19, N88 2.20, N85 2.37", "Ta74": "N58 2.12, N90 2.15, N89 2.19, N86 2.20, N85 2.38"}, "bader_charges_e": {"Ta73": 1.82, "Ta74": 1.82}, "moments_muB": {"cell": 0.12, "Ta73": -0.02, "Ta74": -0.01}, "work_function_eV": 3.34, "d_band_centres_from_the_fermi_level_eV": {"Ta73": -0.02, "Ta74": -0.02}, "dipole_e_Å": 0.33}, {"state": "the arriving gas", "is": "a molecule of AlC₅H₁₃O", "lengths_Å": {"Al97–C102": 1.95}, "bonded_neighbours_Å": {"Al97": "O109 1.70, C98 1.94, C102 1.95", "C102": "H103 1.09, H105 1.09, H104 1.09, Al97 1.95"}, "bader_charges_e": {"Al97": 2.4, "C102": -0.75}, "homo_lumo_gap_eV": {"r²SCAN+rVV10": 5.97}}, {"state": "the adsorbed complex", "is": "a minimum off the path, the lowest that was found with the gas whole, which may lie at another site", "energy_eV": -3.35, "lengths_Å": {"Al97–C102": 1.95, "Al97–N86": 1.86, "O109–Ta70": 2.15}, "bonded_neighbours_Å": {"Ta70": "O109 2.15, N85 2.23, N54 2.26, N82 2.27, N81 2.28, N86 2.38", "N86": "Al97 1.86, Ta74 2.14, Ta75 2.15, Ta71 2.34, Ta70 2.38", "Al97": "O109 1.82, N86 1.86, C102 1.95, C98 2.02", "C102": "H105 1.09, H104 1.09, H103 1.10, Al97 1.95", "O109": "C107 1.44, Al97 1.82, Ta70 2.15"}, "bader_charges_e": {"Ta70": 1.87, "N86": -1.9, "Al97": 2.46, "C102": -0.73, "O109": -1.37, "sum over the atoms from the gas": 0.08}, "moments_muB": {"cell": 0.63, "Ta70": -0.01, "N86": 0.0, "Al97": 0.0, "C102": 0.0, "O109": 0.0}, "work_function_eV": 3.05, "dipole_e_Å": 0.56, "other_bonds_since_the_reactants": "Ta70–O109, Ta71–C98 and N86–Al97 formed, and Ta33–N96, Ta35–N94, Ta41–N88 and Ta43–N86 parted"}, {"state": "the surface after the step", "is": "a minimum", "energy_eV": -2.84, "lengths_Å": {"Al97–C102": 4.59, "Al97–Ta74": 2.67, "C102–Ta73": 2.21}, "bonded_neighbours_Å": {"Ta73": "N85 2.19, N89 2.21, N92 2.23, N88 2.23, N57 2.38, C102 2.21", "Ta74": "N89 2.10, N90 2.24, N85 2.24, N58 2.26, N86 2.37", "Al97": "O109 1.84, C98 1.97, N86 1.99", "C102": "H104 1.10, H103 1.10, H105 1.10, Ta73 2.21"}, "bader_charges_e": {"Ta73": 2.1, "Ta74": 1.35, "Al97": 2.03, "C102": -0.42, "sum over the atoms from the gas": -0.11}, "moments_muB": {"cell": 1.24, "Ta73": 0.01, "Ta74": 0.01, "Al97": 0.01, "C102": 0.0}, "work_function_eV": 3.27, "dipole_e_Å": 0.39, "other_bonds_since_the_reactants": "Ta70–O109 and N86–Al97 formed"}]}, "structures": {"about": "Positions in Å of the reacting groups and the atoms that hold them, with the vacuum along +z. The slab is periodic in its plane, so two bonded atoms may be printed a cell apart. The minima and saddles are r²SCAN+rVV10's.", "the surface before the step": "N57 10.85 4.83 8.15; N58 10.85 7.59 8.15; Ta70 7.63 7.64 10.24; Ta73 10.99 4.54 10.24; Ta74 10.99 7.87 10.24; N85 9.30 6.20 10.35; N86 9.32 9.31 10.35; N88 9.32 3.10 10.35; N89 12.38 6.20 10.54; N90 12.44 9.31 10.92; N92 12.43 3.10 10.92", "the surface after the step": "N57 10.83 4.89 8.05; N58 11.07 7.71 8.04; Ta70 7.66 7.65 10.27; Ta73 10.90 4.62 10.41; Ta74 10.95 7.69 10.30; N85 9.33 6.15 10.42; N86 9.27 9.36 10.39; N88 9.31 3.06 10.32; N89 12.42 6.22 10.61; N90 12.46 9.33 10.40; N92 12.48 3.06 10.51; Al97 9.58 8.85 12.28; C98 9.63 10.44 13.46; H99 9.94 10.17 14.47; H100 8.65 10.93 13.53; H101 10.34 11.20 13.12; C102 10.78 4.43 12.61; H103 10.97 3.41 12.96; H104 11.50 5.09 13.11; H105 9.78 4.72 12.95; C106 6.13 7.57 13.84; C107 7.51 7.09 13.43; C108 8.49 7.11 14.59; O109 8.00 7.92 12.36; H110 5.73 6.95 14.64; H111 5.44 7.52 13.00; H112 6.18 8.60 14.19; H113 7.44 6.07 13.04; H114 9.48 6.79 14.26; H115 8.55 8.11 15.03; H116 8.16 6.42 15.37"}, "notes_on_the_results": {"doubts": ["The program warned of the electronic state or energy of the lowest product (changed order, unconfirmed state).", "The program warned of the lowest product in RPBE (density in vacuum).", "By the adsorbed complex, Ta33–N96 parted too. The equation doesn't show that, and the energies include it.", "The single point of the adsorbed complex has a force of 0.11 eV/Å, where the run that made its structure had 0.02.", "The program warned of the electronic state or energy of the adsorbed complex (unconfirmed state).", "The program warned of the electronic state or energy of the surface after the step (changed order, unconfirmed state)."]}, "run_times": ["search for the step's paths with the learned potential PET-MAD and D3(BJ) (116 atoms): 3,115 s on 16 vCPUs (Intel Xeon).", "first guesses at the step's saddles with the learned potential PET-MAD and D3(BJ) (116 atoms): 546 s on 16 vCPUs (AMD EPYC).", "searches for saddles and their ends with a learned potential, and not DFT, 3 runs (116 atoms): 18 to 108 s each on one shared H100.", "turning groups about their bonds, with no energies: 4 s on 4 vCPUs (AMD EPYC).", "relaxations with a learned potential, and not DFT, 2 runs (116 atoms): 42 to 98 s each on one shared H100.", "checks of the proposed structures with the learned potential PET-MAD and D3(BJ), 2 runs (116 atoms): 32 to 245 s each on 8 vCPUs (AMD EPYC).", "r²SCAN+rVV10 relaxation in our DFT code, with the learned potential PET-MAD choosing the steps (96 atoms): 504 s on 16 vCPUs (AMD EPYC).", "a run of our DFT code that needed more memory (96 atoms): 13,408 s on 16 vCPUs (AMD EPYC).", "r²SCAN+rVV10 single point in our DFT code, with a search for lower electronic states, 9 runs (96 to 116 atoms): 3,366 to 8,038 s each on 32 vCPUs (AMD EPYC, AMD EPYC 9755, Intel Xeon).", "r²SCAN+rVV10 relaxation of a molecule in our DFT code, with the learned potential PET-MAD choosing the steps (20 atoms): 46 s on 8 vCPUs (AMD EPYC).", "r²SCAN+rVV10 single point of a molecule in our DFT code, with a search for lower electronic states (20 atoms): 35 s on 8 vCPUs (AMD EPYC).", "r²SCAN+rVV10 search for saddles and their ends in our DFT code, with the learned potential PET-MAD choosing the steps (116 atoms): 55,149 s on 32 vCPUs (Intel Xeon).", "r²SCAN+rVV10 relaxation in our DFT code, with the learned potential PET-MAD choosing the steps, 8 runs (116 atoms): 7,385 to 16,662 s each on 32 vCPUs (AMD EPYC, AMD EPYC 9755, Intel Xeon).", "search for the lowest product with the learned potential PET-MAD and D3(BJ) (116 atoms): 527 s on 16 vCPUs (Intel Xeon).", "rev-vdW-DF2 single point in our DFT code, with a search for lower electronic states, 4 runs (96 to 116 atoms): 329 to 1,371 s each on 32 vCPUs (AMD EPYC, AMD EPYC 9755, Intel Xeon).", "RPBE single point in our DFT code, with a search for lower electronic states, 4 runs (96 to 116 atoms): 471 to 2,453 s each on 32 vCPUs (AMD EPYC, AMD EPYC 9755, Intel Xeon, Intel Xeon 6975P-C).", "rev-vdW-DF2 single point of a molecule in our DFT code, with a search for lower electronic states (20 atoms): 29 s on 8 vCPUs (AMD EPYC).", "RPBE single point of a molecule in our DFT code, with a search for lower electronic states (20 atoms): 18 s on 8 vCPUs (AMD EPYC).", "r²SCAN+rVV10 force constants by finite differences in our DFT code, 2 runs (116 atoms): 16,456 to 23,142 s each on 32 vCPUs (Intel Xeon).", "r²SCAN+rVV10 force constants by finite differences in our DFT code (20 atoms): 292 s on 8 vCPUs (AMD EPYC).", "r²SCAN+rVV10 force constants by finite differences in our DFT code (96 atoms): 5,651 s on 16 vCPUs (Intel Xeon)."]}